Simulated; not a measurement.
{"formula": "Nd2Zn17", "space_group": "R-3m", "property": "optical response and colour of a metal", "method": {"name": "r²SCAN", "program": "our DFT code", "known_error": "In our tests on 21 metals, its reflectance near 633 nm missed the measured one by 4 percentage points in the median, but by 19 to 28 in copper, TiN and AuAl₂, and in an earlier test by 38 in VN."}, "notes": ["The spectrum is that of independent particles, without local fields or spin–orbit coupling. The free electrons' damping isn't calculated, but taken as 0.1 eV. The transitions between bands are smeared by 0.1 eV, and their lifetimes, which would smooth peaks and dips, are left out.", "A reflectance is a flat surface's at normal incidence, and the colour is that of its mirror reflection in daylight. They and ε are means over polarisations. The film is free-standing and has that mean ε, and the sunlight is AM1.5G. The sphere is far smaller than the wavelength, and a value for a range is a mean over photon energy. The dip is the lowest clear local minimum from 390 to 750 nm, and its place is only rough.", "The 4f electrons of Nd are held in the core, so every transition from or to them is missing.", "The lowest plasmon is taken as the first energy at which ε₁ rises through zero with an ε₂ under 2, or under 5 if that zero is sharp. The strongest peak of energy loss can lie far higher. Over 8 eV ε₁ often grazes zero, so the plasmon can be many eV wide, and another zero could have counted. Its energy hasn't been tested against measurement.", "The remaining notes are on the crystal's structure and ground state.", "Nd is calculated as trivalent, with its 4f electrons held in the core, so their moment and levels are left out. Its PAW file is pslibrary's, regenerated with an added f projector that was set by agreement with VASP."], "values": {"unscreened_plasma_energy_of_free_electrons_eV": 4.28, "least_unscreened_plasma_energy_over_polarisations_eV": 4.2, "polarisation_of_plasmon_and_onset": "none, as they are those of the mean ε", "lowest_plasmon_eV": 12.51, "interband_onset_eV": null, "reflectance_percent": {"450 nm": 67, "550 nm": 59, "633 nm": 59, "650 nm": 59}, "permittivity_at_633_nm": {"ε1": 2.6, "ε2": 30}, "dip_in_reflectance": {"wavelength_nm": 560, "reflectance_percent": 59}, "interband_ε2": {"0.5 eV": 78, "0.75 eV": 58, "1 eV": 44, "1.25 eV": 33, "1.5 eV": 30, "2 eV": 30, "3 eV": 22, "5 eV": 5.5}, "colour_CIELAB": {"L*": 82, "a*": 1, "b*": -6, "C*": 6}, "sunlight_absorbed_by_an_opaque_piece_percent": 36, "daylight_through_a_10_nm_film_percent": 13, "width_of_hyperbolic_range_eV": 0.0, "absorption_of_a_small_sphere_in_water_um2_per_um3": {"400 to 700 nm": 8.7, "700 to 1350 nm": 4.2}, "mean_interband_ε2_from_800_to_2500_nm": 46}, "structure": {"cell": {"a": 8.937, "c": 13.08}, "sites": [["Nd", "6c", 0, 0, 0.3357], ["Zn", "6c", 0, 0, 0.0983], ["Zn", "9d", 0.5, 0, 0.5], ["Zn", "18f", 0.2918, 0, 0], ["Zn", "18h", 0.1633, 0.8367, 0.488]], "relaxed_in": "r²SCAN", "starting_structure": "a measured one from the Crystallography Open Database"}, "ground_state": {"method": "r²SCAN", "program": "our DFT code", "energy_above_hull_meV_per_atom": 0, "magnetic_order_without_4f_moments": "none"}, "notes_on_the_results": {"notes": ["The free electrons' plasma energy is 4.28 eV (4.2 across c and 4.4 along c). The mean ε₁ first rises through zero at 1.42 eV, but with an ε₂ of 31 that is too damped to count as a plasmon. The lowest zero that is sharp, or has little loss, is the plasmon at 12.51 eV.", "The mean ε₂ of the transitions between bands is already over 1 at 0.3 eV, the lowest energy that is looked at, so no onset is given. A clear window, in which it stays under 1 just above the plasmon, is looked for only where the plasmon lies under 5 eV.", "At 633 nm, depending on the polarisation, it reflects 59% across c and 57% along c, a contrast of 2 points.", "The absorption of a small sphere of it in water has no strong, clear peak between 0.5 and 5 eV, but rises to 61 μm² per μm³ by 5 eV. The sphere's plasmon needs ε₁ near −3.5 and a small ε₂.", "From 1.40 eV to 1.95 eV, ε₁ is negative for one polarisation and positive for another. But to count as hyperbolic it has to be larger in size than ε₂ in both, and no such range is 0.05 eV wide. Within that stretch it comes nearest at 1.76 eV, where ε is 4.7 + 30i across c and −3.2 + 29i along c."]}, "run_times": {"this_property": ["Our DFT code, r²SCAN single point with independent-particle optics (19 atoms, 200 k-points, 101 empty bands, k·p interpolation between the k-points): 56 min on 4 vCPUs (AMD EPYC)."]}}